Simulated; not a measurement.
{"formula": "BaAg2TiO4", "space_group": "I222", "property": "refractive index and optical absorption", "method": {"name": "r²SCAN by independent particles, moved to HSE06's gap, without excitons, local fields, phonons or spin–orbit coupling", "program": "dft", "known_error": "In our tests on 54 crystals with direct gaps over 1.2 eV, it missed the refractive index measured below the gap by 3% on average, while Abbe numbers were about a quarter too high, and absorption near the edge was often only half the measured."}, "notes": ["The onsets share the error of HSE06's gap. In our tests on 25 oxides of early transition metals to which it gave 2 to 4 eV, HSE06 missed the measured gap, mostly an edge of absorption, by 0.4 eV on average, and was usually too wide.", "Coordinates of k are in the reciprocal axes of the conventional cell.", "The remaining notes are on the crystal's structure and ground state.", "r²SCAN puts Cu's and Ag's filled d levels too high, so such a compound's gap is typically 0.8 to 1.5 eV too narrow, and can close."], "caution": "Some of these results are doubtful; see the notes after them.", "values": {"refractive_index_at_long_wavelengths": 2.11, "electronic_permittivity": 4.44, "refractive_index_at_589_nm": 2.18, "refractive_index_at_589_nm_by_polarisation": {"along a": 2.16, "along b": 2.19, "along c": 2.18}, "birefringence_at_long_wavelengths": 0.022, "birefringence_at_589_nm": 0.026, "abbe_number": null, "onset_of_direct_absorption_at_1_per_μm_eV": 3.51, "onset_above_band_gap_eV": 1.48, "onset_of_direct_absorption_at_10_per_μm_eV": 4.42, "direct_absorption_at_589_nm_per_μm": 0, "efficiency_of_an_ideal_solar_cell_0.5_μm_thick_by_direct_absorption_percent": 0.8}, "structure": {"cell": {"a": 5.828, "b": 6.063, "c": 7.119}, "sites": [["Ag", "4i", 0, 0, 0.2917], ["Ba", "2b", 0.5, 0, 0], ["Ti", "2d", 0, 0.5, 0], ["O", "8k", 0.1741, 0.3237, 0.1534]], "relaxed_in": "r²SCAN", "starting_structure": "a calculated one from the Alexandria database"}, "ground_state": {"method": "r²SCAN", "program": "dft", "energy_above_hull_meV_per_atom": 102, "magnetic_order": "none"}, "notes_on_the_results": {"notes": ["Every transition is moved up by 1.05 eV, which makes the least direct gap 3.29 eV, as in HSE06. The band gap in HSE06 is 2.03 eV, and without phonons nothing is absorbed between the two.", "The transition across r²SCAN's least direct gap, at the zone-boundary point k = (0, 0, 1), is weak: its Kane energy 2|p|²/m is 0.10 eV, as a mean over polarisations (0.00 along a, 0.00 along b and 0.31 along c). No transition at that point up to 3.0 eV higher has a mean Kane energy of 1 eV.", "Some polarisation reaches 1 per μm at 3.38 eV, and at 3.59 eV all of them do, a spread of 0.21 eV. By axis, it is first reached at 3.59 eV along a, 3.57 eV along b and 3.38 eV along c.", "Up to 10 eV, the mean ε₂, smoothed, has peaks of 3.8 at 5.6 eV and 5.2 at 7.4 eV.", "The mean index rises by 0.0558 from 656 to 486 nm, for an Abbe number of 21.1, which doesn't count, since the crystal absorbs at or near those wavelengths.", "Sunlight (AM1.5G) offers 13.9 mA/cm² above the band gap of 2.03 eV, of which a film 500 nm thick on a mirror, with no reflection at its front, absorbs 0.5. With only the radiative loss of a perfect absorber with that gap, a film's efficiency would be 0.8%. That counts only direct absorption. With so indirect a gap a real film also absorbs with a phonon's help, as silicon does, and could be far more efficient."]}, "run_times": {"this_property": ["HSE06 single point with band energies (8 atoms, 5×5×5 k-mesh, bands at 2 k-points): 44 s on 16 vCPUs (AMD EPYC).", "r²SCAN single point with independent-particle optics, 2 runs (8 atoms, 5×5×5 k-mesh): 12 s (1 k-point for the optics, 23 empty bands) and 2.1 min (37 empty bands) on 4 vCPUs (Intel Xeon).", "Together these used 21 vCPU-minutes."]}}